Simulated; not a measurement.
{"formula": "ZnSiP2", "space_group": "I-42d", "property": "point defect", "of": {"defect": "As on Si's site"}, "method": {"name": "r²SCAN supercell at one k-point, searched from several starting structures in PBEsol, corrected for its size, and set against HSE06's band edges", "program": "VASP 6.6.1, with our DFT code for the band edges and the permittivity, and pydefect 0.10.1 for the correction", "known_error": "Twenty donors' levels were 0.15 eV from measured ones on average, but the seven deeper than 0.1 eV were 0.4 off and the worst 1.4; formation energies were 0.5 eV off for Schottky and Frenkel pairs, nearly all in halides, and a like calculation of neutral oxygen vacancies was 0.8 eV off."}, "notes": ["Charges from +1 to −1 were calculated, in a supercell of 48 atoms whose images lie 10.0 Å apart. There, at one mean-value k-point, away from Γ, VASP relaxed nine defect structures with PBEsol, and then, with r²SCAN, the best at each charge that the defect held. A relaxation stops, often at its first step in the second functional, once it is predicted to gain under 4 meV more in the first or 8 meV in the second, and that gain is counted. One that runs out of steps may have up to 50 meV left. The size correction (after Kumagai and Oba) uses a static permittivity of 11.2 to 11.3 by axis.", "The remaining notes are on the crystal's structure and ground state.", "The gap in r²SCAN is typically 20 to 30% too narrow, by our tests."], "caution": "Some of these results are doubtful; see the notes after them.", "structure": {"cell": {"a": 5.378, "c": 10.466}, "sites": [["Zn", "4a", 0, 0, 0], ["Si", "4b", 0, 0, 0.5], ["P", "8d", 0.2668, 0.25, 0.125]], "relaxed_in": "r²SCAN", "starting_structure": "a calculated one from the Open Quantum Materials Database"}, "values": {"host_band_gap_eV": 1.99, "stable_charges": [1, 0, -1], "transition_levels": [{"charges": "+1/0", "above_valence_band_eV": 1.45, "below_conduction_band_eV": 0.54}, {"charges": "0/-1", "above_valence_band_eV": 1.88, "below_conduction_band_eV": 0.11}], "formation_energy_with_fermi_level_at_valence_band_top_eV": {"+1": 0.05, "0": 1.5, "-1": 3.38}, "formation_energy_with_fermi_level_in_mid_gap_eV": 1.04, "growth_for_these_energies": {"favours_the_defect": "most", "chemical_potentials_from_elements_at_0_K_eV": {"As": 0.0, "Si": -0.62}, "in_equilibrium_with": ["elemental As", "solid ZnP₂ from the Materials Project"]}, "unpaired_electrons": {"+1": 0, "0": 1, "-1": 0}, "capture_of_a_carrier": {"charge_before": 0, "captures": "hole", "zero_phonon_line_eV": 1.45, "relaxation_energy_eV": 0.18, "mean_phonon_energy_meV": 40, "huang_rhys_factor": 4.6, "classical_barrier_to_nonradiative_capture_eV": 2.2, "emission_peak_if_radiative_eV": 1.27, "emission_width_at_300_K_eV": 0.25}}, "ground_state": {"method": "r²SCAN", "program": "our DFT code", "energy_above_hull_meV_per_atom": 0, "magnetic_order": "none"}, "notes_on_the_results": {"notes": ["Aligned by the mean electrostatic potential, HSE06's valence-band top lies 0.33 eV below r²SCAN's, and its conduction-band bottom 0.10 eV above r²SCAN's, whose gap is 1.57 eV with the supercell's settings. Unless it is said below, a deep level stays put while those edges move, so its depth changes by that edge's shift.", "At a charge of +1, it has 4 P at 2.33 Å, where Si had 4 P at 2.26 Å. At a charge of 0, with one unpaired electron and 79% of the atoms' spin on four P and one As, it has 4 P at 2.39 Å, where Si had 4 P at 2.26 Å. At a charge of −1, it has 4 P at 2.41 to 2.47 Å, where Si had 4 P at 2.26 Å.", "At a charge of 0 the defect can capture a hole from the valence-band top, which frees 1.45 eV. The atoms then move, by 1.3 amu^½ Å in mass-weighted distance, and give 0.18 eV to phonons, so the emission peaks at 1.27 eV. Of that relaxation, 0.03 eV is the correction for the cell's size, mostly for the ions' polarisation beyond it. The motion and its forces are only those within the cell. By the forces that set off that motion, the phonons' mean energy is 40 meV, and so the Huang–Rhys factor is 4.6. That makes the band 0.20 eV wide at half its height in the cold, and 0.25 eV at 300 K. The two states' parabolas cross 2.2 eV up, which is the classical barrier to capture without light. Any error in HSE06's gap passes into these energies. Stiff modes rule the phonons' mean energy, so the Huang–Rhys factor is a lower bound. In our tests in GaN, this method's emission peaks were 0.15 to 0.9 eV too low.", "These further numbers aren't settled. At a charge of 0 the search for a trapped electron found one that is bound by 0.65 eV, but only 21% of it lies on its leading atom. The distortion that traps the electron costs 0.18 eV, so that its light would peak at 1.15 eV.", "The level (0/−1) lies so near the conduction-band bottom that the charge −1 may not be stable. Only the nearest neighbours are listed, so longer bonds may be left out."]}, "run_times": {"this_property": ["Our DFT code, r²SCAN single point (8 atoms, 75 k-points): 4 s on 4 vCPUs (AMD EPYC).", "Our DFT code, HSE06 single point with band energies (8 atoms, 75 k-points, bands at 2 k-points): 25 s on 16 vCPUs (AMD EPYC).", "Our DFT code, r²SCAN single point with band energies (8 atoms, 147 k-points, bands at 4 k-points): 4 s on 4 vCPUs (AMD EPYC).", "Our DFT code, r²SCAN DFPT Γ-point phonons, permittivity and Born charges with their ground state (8 atoms, 5×5×5 k-mesh, further k-points of its own for the field's response): 18 s on 16 vCPUs (AMD EPYC).", "pydefect, finite-size charge corrections, 13 runs: 1 to 3 s each on 4 vCPUs (AMD EPYC), summing to 27 s.", "Its runs, timed or not, include those on the perfect crystal, and any on an element, but not those behind its hull of competing phases."]}}